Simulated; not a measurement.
{"what": "The passage of one Co atom through monolayer 1T-HfSe₂ with two Se vacancies, one in each face and as close as they can be.", "series": ["Metals through monolayer 1T-HfSe₂ with two Se vacancies, one in each face and as close as they can be (the metal changes)", "Co through openings in monolayer 1T-HfSe₂ (the opening changes)", "Co through sheets with two chalcogen vacancies, one in each face and as close as they can be (the sheet changes)"], "method": "Plane-wave PAW DFT in our DFT code, with a smooth cutoff about 510 eV, Gaussian smearing of 0.01 eV, a dipole correction and a search for lower electronic states at each minimum and top. Structures, and every value that names no other method, are from r²SCAN+rVV10 on Γ alone, at its own lattice constant. The values of HSE06+rVV10, rev-vdW-DF2, RPBE are single points at those structures, and not their own minima or saddles. HSE06's rVV10 has our DFT code's own fitted damping. RPBE has no dispersion. Each value under energies includes the change that r²SCAN+rVV10 gave on a Γ-centred 3×3 k-mesh. The periodic cell is neutral, with one guest, and the sheet free-standing, with no substrate, metal film or field. Energies are static, with no zero-point or thermal terms, and with collinear spin and no spin–orbit coupling.", "search": "The learned potential PET-MAD-S 1.6 proposed the structures: it dropped the atom on up to ten spots of each face (or of one, where they're alike) and put it at 16 random places in the sheet, all within 3.5 Å of the defect's middle, and relaxed 7 ways through, of which 1 had its minima relaxed in DFT. The minima and tops given here were then relaxed in r²SCAN+rVV10, with every atom free and the cell fixed, the tops by a climbing elastic band. The atom was also dropped into the widest channel in r²SCAN+rVV10 itself. The path is the lowest over all those hops, which may be joined through copies by symmetry. Hops that looked far lower than the highest weren't climbed. No path was tried on which the atom stays behind in place of one of the sheet's, so a lower route may exist.", "lab_check": "The barriers are unchecked, as we found no measured one for a metal's passage through a known opening. Against related measurements, mostly on supported sheets or bulk crystals, r²SCAN+rVV10 missed two of our marks. Taking a top under the free atom's energy plus 0.3 eV as passable, it gave 4 of 5 reported outcomes (3 of them inferred with DFT's help), but not the only one that was blocked, Au at bilayer silica. For K on graphene it gave a binding 46% (0.46 eV) stronger, and a height just over 7% lower, than those on graphite, against marks of 25% and 7%. It met our marks on 6 bond lengths in graphene's holes (1.2% off on average; 4 are EXAFS fits of N-doped carbon powders) and on adatoms' sites and magnetism (5 of 6 right, but not Co's site).", "known_errors": "The search can miss a lower path or minimum. A second one, with other random starts and twice the effort, moved 5 of 58 random cases' barriers by over 0.1 eV: one down by 0.4 eV (53%), and four up by 8 to 14%. Another learned potential led DFT to a barrier over 0.1 eV lower in 2 of 27 (by 4 to 5%), and to such a deeper minimum in 1 of 28 (by 7% of its binding). Cells about twice as large moved 10 barriers by 0.05 eV on average (1.5% of their mean, but 45% of the smallest), and their binding energies by up to 7%, though the cases that depend most on the k-mesh weren't among them. In 4 cases VASP, on the same structures, differed by up to 0.02 eV in the barrier (at most 8%) and up to 0.13 eV in the binding energy (29% of that one).", "definitions": "A minimum counts if the guest has pulled none of the sheet's atoms from its place and lies within 4.3 Å of the defect's axis, or else only where no other was found. A landing is the lowest such one that an atom dropped from that side relaxed into, which can lie within the sheet, or at which the proposed paths stopped at over 2.1 Å from the middle on that side, if the way from there has the same top. A barrier is the path's top over that landing, so it leaves out the energy to get away again afterwards. The binding energy is the free atom's and the empty sheet's, less that of the deepest minimum that counts, which needn't lie on the path. A height is over the sheet's middle plane, as that lies about the atom. The solid metal is hcp Co.", "doubts": ["Some of these results are doubtful; see the notes after them."], "empty_sheet": {"cell": "Hf16Se30", "unstrained_lattice_constant_A": 3.755, "faces_are_alike": true, "widest_straight_channel_radius_to_the_nuclei_A": 2.28, "cell_moment_muB": {"r²SCAN+rVV10": 2.0, "HSE06+rVV10": 2.0, "rev-vdW-DF2": 2.0, "RPBE": 2.0}, "about_the_moments": "On the finer k-mesh r²SCAN+rVV10 gives the cell 1.78 μB, so these moments, and the splitting of any levels, come partly from the coarser one.", "highest_filled_and_lowest_empty_level_from_the_upper_vacuum_eV": {"r²SCAN+rVV10": [-4.89, -4.8], "HSE06+rVV10": [-4.94, -4.68]}, "about": "This is the lowest form that was found from starts near the plain cut. One whose atoms have hopped to other sites could be lower.", "largest_move_as_the_opening_relaxed_A": 0.4}, "free_atom_moment_muB": {"r²SCAN+rVV10": 3.0, "HSE06+rVV10": 3.0, "rev-vdW-DF2": 3.0, "RPBE": 3.0}, "outcome": "In r²SCAN+rVV10 the opening holds the atom 1.6 eV more tightly than the perfect sheet does, so getting away costs more than passing.", "energies": {"barrier_from_above_eV": {"r²SCAN+rVV10": 1.33, "HSE06+rVV10": 1.06, "rev-vdW-DF2": 1.29, "RPBE": 1.35}, "binding_energy_eV": {"r²SCAN+rVV10": 4.85, "HSE06+rVV10": 3.61, "rev-vdW-DF2": 5.25, "RPBE": 4.38}, "top_over_the_free_atom_eV": {"r²SCAN+rVV10": -3.53, "HSE06+rVV10": -2.54, "rev-vdW-DF2": -3.96, "RPBE": -3.03}, "deepest_minimum_over_the_solid_metal_eV": {"r²SCAN+rVV10": 0.04}, "top_over_the_solid_metal_eV": {"r²SCAN+rVV10": 1.37}, "deepest_minimum_over_an_adatom_on_the_perfect_sheet_eV": {"r²SCAN+rVV10": -1.56, "HSE06+rVV10": -0.97, "rev-vdW-DF2": -1.62, "RPBE": -1.47}, "top_over_an_adatom_on_the_perfect_sheet_eV": {"r²SCAN+rVV10": -0.23, "HSE06+rVV10": 0.1, "rev-vdW-DF2": -0.33, "RPBE": -0.12}}, "rates": {"about": "log₁₀ of the passages a second of an atom at the upper landing, by Arrhenius's law with an assumed, and not calculated, attempt frequency of 10¹³ per second. It leaves out getting away on the far side, and the atom's leaving by easier ways.", "at_100_C": {"r²SCAN+rVV10": -5.0, "HSE06+rVV10": -1.3, "rev-vdW-DF2": -4.4, "RPBE": -5.2, "spread_in_decades": 3.9}, "at_400_C": {"r²SCAN+rVV10": 3.0, "HSE06+rVV10": 5.1, "rev-vdW-DF2": 3.3, "RPBE": 2.9, "spread_in_decades": 2.2}}, "landing_from_above": {"height_A": 0.95, "nearest_neighbours_A": {"Se": [2.37, 2.37], "Hf": [2.47, 2.47, 2.5]}, "guest_hirshfeld_moment_muB": 0.64, "guest_bader_charge_e": -0.8, "largest_move_of_a_sheet_atom_A": 0.26, "cell_moment_muB": {"r²SCAN+rVV10": 1.0, "HSE06+rVV10": 1.0, "rev-vdW-DF2": 1.0, "RPBE": 1.0}, "about_the_moments": "On the finer k-mesh r²SCAN+rVV10 gives the cell 0.78 μB, so these moments, and the splitting of any levels, come partly from the coarser one.", "highest_filled_and_lowest_empty_level_from_the_upper_vacuum_eV": {"r²SCAN+rVV10": [-4.98, -4.83], "HSE06+rVV10": [-5.06, -4.72]}}, "top_of_the_path": {"height_A": -0.44, "nearest_neighbours_A": {"Hf": [2.38, 2.56, 2.57], "Se": [2.63]}, "guest_hirshfeld_moment_muB": 1.35, "guest_bader_charge_e": -0.6, "largest_move_of_a_sheet_atom_A": 0.24, "cell_moment_muB": {"r²SCAN+rVV10": 1.0, "HSE06+rVV10": 1.0, "rev-vdW-DF2": 1.0, "RPBE": 1.0}, "highest_filled_and_lowest_empty_level_from_the_upper_vacuum_eV": {"r²SCAN+rVV10": [-4.97, -4.86], "HSE06+rVV10": [-5.01, -4.74]}, "energy_of_bending_the_sheet_alone_eV": 0.22}, "path": {"about": "From above to below, in r²SCAN+rVV10, without the finer mesh. Energies count from the landing from above, and the images' include the smearing's entropy.", "steps": [{"minimum_eV": 0.0, "height_A": 0.95, "nearest_neighbours_A": {"Se": [2.37, 2.37], "Hf": [2.47, 2.47, 2.5]}}, {"hop": "climbed", "images_height_A": [0.95, 0.53, -0.44, -1.09, -1.38, -1.3, -1.02, -0.98, -0.95], "images_eV": [0.0, 0.39, 1.16, 0.93, 0.41, 0.43, 0.5, 0.28, 0.0], "images_cell_moment_muB": [1.0, 1.0, 1.0, 3.0, 1.0, 1.0, 1.0, 1.0, 1.0], "its_dips_relaxed": [{"minimum_eV": 0.0, "height_A": -0.95, "nearest_neighbours_A": {"Se": [2.37, 2.37], "Hf": [2.47, 2.47, 2.5]}}]}, {"minimum_eV": 0.0, "height_A": -0.95, "nearest_neighbours_A": {"Se": [2.37, 2.37], "Hf": [2.47, 2.47, 2.5]}}], "crosses_this_far_from_the_axis_A": 1.1}, "structures": {"about": "Cartesian positions in Å, from r²SCAN+rVV10, of the guest and of 24 of the sheet's atoms about its way.", "cell": [[15.019, 0.0, 0.0], [-7.51, 13.007, 0.0], [0.0, 0.0, 17.0]], "empty": ["Hf -1.10 1.91 0.00", "Hf -2.87 4.96 0.00", "Se -0.92 3.84 1.60", "Se -2.86 2.72 -1.60", "Hf 2.87 -4.96 0.00", "Hf 1.10 -1.91 0.00", "Se 2.86 -2.72 1.60", "Se 0.92 -3.84 -1.60", "Hf 3.10 1.79 -0.24", "Se 4.64 0.57 1.47", "Se 2.68 -0.51 -1.49", "Hf 0.95 4.90 -0.06", "Se 2.81 3.73 1.47", "Se 0.90 2.58 -1.49", "Hf 4.72 -1.63 -0.06", "Se -4.85 -2.80 1.69", "Hf -4.72 1.63 0.06", "Se -2.68 0.51 1.49", "Se -4.64 -0.57 -1.47", "Se -4.67 3.80 1.60", "Hf -0.95 -4.90 0.06", "Hf -3.10 -1.79 0.24", "Se -0.90 -2.58 1.49", "Se -2.81 -3.73 -1.48"], "landing_from_above": ["Co -0.86 -0.50 0.97", "Hf -1.03 1.73 -0.07", "Hf -2.85 4.91 0.02", "Se -0.90 3.76 1.55", "Se -2.90 2.69 -1.58", "Hf 2.82 -4.93 0.02", "Hf 0.99 -1.76 -0.07", "Se 2.80 -2.66 1.55", "Se 0.88 -3.86 -1.58", "Hf 3.03 1.75 -0.27", "Se 4.60 0.57 1.46", "Se 2.73 -0.53 -1.58", "Hf 0.93 4.88 -0.06", "Se 2.80 3.70 1.46", "Se 0.91 2.63 -1.58", "Hf 4.69 -1.64 -0.06", "Se -4.74 -2.73 1.64", "Hf -4.65 1.62 0.08", "Se -2.83 0.61 1.67", "Se -4.63 -0.55 -1.50", "Se -4.67 3.81 1.61", "Hf -0.93 -4.84 0.08", "Hf -2.90 -1.67 0.13", "Se -0.89 -2.76 1.68", "Se -2.79 -3.74 -1.50"], "top_of_the_path": ["Co -1.06 -0.44 -0.47", "Hf -1.04 1.93 -0.23", "Hf -2.85 4.95 0.01", "Se -0.91 3.82 1.54", "Se -2.94 2.80 -1.67", "Hf 2.85 -4.94 0.06", "Hf 1.05 -1.86 -0.06", "Se 2.83 -2.69 1.61", "Se 0.91 -3.88 -1.57", "Hf 3.09 1.79 -0.31", "Se 4.61 0.60 1.46", "Se 2.71 -0.51 -1.53", "Hf 0.95 4.92 -0.07", "Se 2.80 3.70 1.45", "Se 0.99 2.69 -1.64", "Hf 4.70 -1.62 -0.03", "Se -4.89 -2.83 1.74", "Hf -4.67 1.61 0.01", "Se -2.62 0.53 1.41", "Se -4.64 -0.60 -1.48", "Se -4.65 3.76 1.59", "Hf -0.96 -4.89 0.09", "Hf -3.10 -1.83 0.26", "Se -0.91 -2.67 1.55", "Se -2.83 -3.78 -1.46"]}, "notes_on_the_results": {"doubts": ["The finer k-mesh moved r²SCAN+rVV10's binding energy from 4.55 to 4.85 eV, so it probably depends on the cell's size too. On that mesh the guest leaves a band partly filled, which at this coverage costs an energy that a lone atom wouldn't pay."]}, "run_times": ["relaxation with r²SCAN+rVV10 in our DFT code (3 atoms): 8 s on 8 vCPUs (AMD EPYC).", "starting structures, relaxed by the learned potential PET-MAD-S 1.6 (46 atoms): 51 s on 4 vCPUs (AMD EPYC).", "r²SCAN+rVV10 relaxations in our DFT code, with searches for lower electronic states, 23 runs (46 to 47 atoms): 120 to 1,389 s each on 16 vCPUs (AMD EPYC, Intel Xeon).", "a search for resting places and paths, by the learned potential PET-MAD-S 1.6 (47 atoms): 442 s on 8 vCPUs (AMD EPYC).", "r²SCAN+rVV10 climbing elastic band in our DFT code, with a search for lower electronic states at its top (47 atoms): 2,510 s on 16 vCPUs (AMD EPYC).", "single points in our DFT code, with searches for lower electronic states, by r²SCAN+rVV10, rev-vdW-DF2, RPBE, 4 runs (1 to 47 atoms): 174 to 1,427 s each on 16 vCPUs (AMD EPYC).", "HSE06+rVV10 single point in our DFT code, started from r²SCAN+rVV10's, with searches for lower electronic states, 3 runs (1 to 47 atoms): 36 to 70 s each on one H200.", "single points in our DFT code, with searches for lower electronic states, by r²SCAN+rVV10 (46 atoms): 160 s on 16 vCPUs (AMD EPYC).", "HSE06+rVV10 single point in our DFT code, started from r²SCAN+rVV10's, with searches for lower electronic states (46 atoms): 1,971 s on 16 vCPUs (AMD EPYC).", "r²SCAN+rVV10 relaxation of the solid metal in our DFT code (2 atoms): 12 s on 8 vCPUs (AMD EPYC)."]}